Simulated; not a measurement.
{"formula": "YRh4Zn3", "space_group": "P4/mmm", "property": "plasma frequency and Fermi velocity", "method": {"name": "r²SCAN", "program": "The DFT code and BoltzTraP2 26.3.1", "known_error": "In our tests on 28 metals, its plasma frequencies missed the measured ones by 13% in the median and were mostly too high, most of all in the magnets Fe and FeSn, at 1.7 and 2.6 times the measured."}, "notes": ["BoltzTraP2 interpolated the bands from 168 irreducible k-points. The sums over the Fermi surface are at 300 K, without spin–orbit coupling. The plasma frequency is Drude's, unscreened. All electrons are taken to have one mean free path λ, which isn't calculated. Correlations that make electrons heavier are left out."], "structure": {"cell": {"a": 4.35, "c": 6.271}, "sites": [["Y", "1a", 0, 0, 0], ["Rh", "4i", 0, 0.5, 0.2727], ["Zn", "1b", 0, 0, 0.5], ["Zn", "1c", 0.5, 0.5, 0], ["Zn", "1d", 0.5, 0.5, 0.5]], "relaxed_in": "r²SCAN", "starting_structure": "a calculated one from the Alexandria database"}, "values": {"plasma_frequency_eV": 4.8, "rms_fermi_velocity_1e5_m_per_s": 5.4, "resistivity_times_mean_free_path_1e-16_ohm_m2": 11.8, "lowest_plasma_frequency_eV": 4.57, "highest_plasma_frequency_eV": 4.91, "resistivity_times_mean_free_path_along_best_axis_1e-16_ohm_m2": 11.6, "resistivity_times_mean_free_path_along_worst_axis_1e-16_ohm_m2": 12.3}, "ground_state": {"method": "r²SCAN", "program": "dft", "energy_above_hull_meV_per_atom": 26, "magnetic_order": "none"}, "notes_on_the_results": {"notes": ["The plasma frequency is 4.91 eV in the ab plane and 4.57 along c, with a root mean square of 4.80. On their own k-mesh, these sums have 0.45 states per eV and atom at the Fermi level.", "The resistivity times λ is 11.6 × 10⁻¹⁶ Ω m² in the ab plane and 12.3 along c, with a harmonic mean of 11.8."]}, "run_times": {"this_property": ["r²SCAN single point with band energies, 2 runs (8 atoms, 392 k-points): 12 s (bands at 75 k-points) and 28 s (bands at 168 k-points) on 4 vCPUs (Intel Xeon).", "r²SCAN single point with band energies (8 atoms, 392 k-points, bands at 320 k-points): 10 s on 16 vCPUs (Intel Xeon).", "BoltzTraP2, band interpolation and Boltzmann transport, 2 runs (8 atoms, 9 bands): 7 s (168 irreducible k-points) and 8 s (75 irreducible k-points) on 4 vCPUs (Intel Xeon).", "Together these used 6.3 vCPU-minutes."]}}